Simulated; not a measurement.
{"formula": "Na3NpO4(OH)2", "space_group": "Fdd2", "property": "spin–orbit splittings at the band edges", "method": {"name": "r²SCAN with spin–orbit coupling", "program": "dft", "known_error": "In our tests on 11 semiconductors with no atom heavier than tellurium, r²SCAN's split-off energies were typically 5% under the measured ones (in Carrier and Wei, arXiv:cond-mat/0403409), while its gaps are usually too narrow, and its spin splittings have had only one test against measurement (Sakano et al., arXiv:1205.3005)."}, "notes": ["The bands, and so the gap, were made self-consistent with spin–orbit coupling, with no atom moved.", "Coordinates of k are in the reciprocal axes of the conventional cell.", "The remaining notes are on the crystal's structure and ground state.", "Where empty 5f levels set the gap, that in r²SCAN can be far narrower than a hybrid functional's, and we haven't tested it against measurement.", "With spin–orbit coupling a gap in r²SCAN is usually too narrow, so it needn't be nearer the real one than the gap without."], "caution": "Some of these results are doubtful; see the notes after them.", "structure": {"cell": {"a": 5.927, "b": 20.072, "c": 10.211}, "sites": [["Na", "8a", 0, 0, 0], ["Na", "16b", 0.0042, 0.0911, 0.3422], ["Np", "8a", 0, 0, 0.6656], ["O", "16b", 0.0579, 0.3205, 0.402], ["O", "16b", 0.1054, 0.3027, 0.7851], ["O", "16b", 0.1094, 0.3022, 0.0482], ["H", "16b", 0.0065, 0.3624, 0.3651]], "relaxed_in": "r²SCAN", "starting_structure": "a measured one from the Crystallography Open Database"}, "values": {"r²SCAN_gap_without_the_coupling_eV": 1.72, "r²SCAN_gap_with_the_coupling_eV": 1.36, "valence_top_at": "near k = (0, 0.88, 0)", "conduction_bottom_at": "near k = (0.08, 1, 1)", "valence_spin_splitting_meV": 8, "valence_spin_splitting_coefficient_α_eV_Å": 0.11, "conduction_spin_splitting_meV": 2, "conduction_spin_splitting_coefficient_α_eV_Å": "under 0.05"}, "ground_state": {"method": "r²SCAN", "program": "dft", "energy_above_hull_meV_per_atom": 5, "magnetic_order": "none"}, "notes_on_the_results": {"notes": ["r²SCAN's gap with the coupling, 1.36 eV, is well under HSE06's with spin–orbit coupling, 3.14, which can make the spin splittings many times too large.", "Without the coupling, neither edge is a threefold level that lies clear of the other bands, so no split-off energy is given.", "Spins at the valence edge: the band's two branches lie 8.3 meV apart. The edge lies 0.039 Å⁻¹ from the zone-boundary point k = (0, 1, 0), where time reversal makes them meet, and 1.7 meV higher than the band there. Near that point they part by 2αk, with a linear coefficient α of 0.11 eV Å along [0 1 0] and next to nothing across it. The spins keep mostly to one axis, along [1 0 0]. Their component along it makes up 100% of their squared length, with each direction of k weighted by its splitting squared. Rashba's pattern makes up 50% of the spins' squared length, with the same weights.", "Spins at the conduction edge: the band's two branches lie 2.3 meV apart. The edge lies 0.088 Å⁻¹ from the zone-boundary point k = (0, 1, 1), where time reversal makes them meet, and under 1 meV lower than the band there. Near that point they have no splitting that is linear in k, or one with a coefficient under 0.05 eV Å. The fit gives about 0.013, which is too small to be resolved here."]}, "run_times": {"this_property": ["r²SCAN+SOC single point with band energies (24 atoms, 32 k-points, with a search for the band edges over many further k-points): 3.6 min on 16 vCPUs (AMD EPYC)."]}}